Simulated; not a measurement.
{"formula": "CaIn2CrF6", "space_group": "Pmmn", "property": "relaxed structure and formation energy", "method": {"name": "r²SCAN+U (U = 1 eV on Cr)", "program": "dft", "known_error": "On oxides and halides with a U in our tests, it missed measured formation enthalpies by 0.03 eV per atom and volumes by 1% on average. Its competing phases and elements may have used any of our builds. Put on one zero, their energies agreed within 0.13 meV per atom in nine of ten, but about one magnetic run in fifty ended in another state."}, "notes": ["A learned potential took the relaxation's first steps, and DFT finished it. No distortion of lower symmetry was looked for, except any that an order of spins or orbitals brings, so the crystal may be unstable against one.", "The hull is built from a list of measured and predicted phases of these elements, in the same method. Most of those were relaxed by a learned potential and then loosely by DFT, which in a few left the potential's cell as it was.", "The energies of the metals with a U, and of O₂, F₂ and Cl₂, each have a shift that is fitted to measured formation enthalpies.", "In our tests on fluorides of Cr and Co, the method favoured the metal's higher valence by about 0.2 eV per metal atom, which bears on the energy above the hull.", "A label such as F1 counts that element's sites, in the structure's order.", "The formation energy is relative to fcc Ca, tetragonal In, Cr's fitted energy and F₂'s fitted energy.", "Our list of phases has no other structure of this formula, so none was compared.", "Its gap is called direct or indirect in the zone of the magnetic cell, which is twice as large as the crystal's primitive cell and folds its bands.", "In our tests on five chlorides and bromides, the gap in r²SCAN with a U was up to 1.5 eV too narrow. We have tested no fluoride, whose gap may be several eV too narrow.", "r²SCAN+U can choose the wrong magnetic order, or give one to a crystal that really has none."], "caution": "Some of these results are doubtful; see the notes after them.", "values": {"formation_energy_eV_per_atom": -2.749, "energy_above_hull_meV_per_atom": 123, "band_gap_eV": 2.0, "gap_is_direct": false, "least_direct_gap_eV": 2.07, "density_g_per_cm3": 4.33, "volume_Å3_per_atom": 16.72, "magnetic_order": "antiferromagnetic", "kind_of_order_is_decided_in_this_method": true, "net_moment_μB_per_formula_unit": 0.0, "dimensions_of_bonding": 3, "is_polar": false, "nearest_neighbours_Å": {"Cr–F": 1.96, "Ca–F": 2.21, "In–F": 2.33}, "neighbours": {"Ca": "6 F (2 at 2.21, 2 at 2.26 and 2 at 2.30 Å) [CaF₆ octahedron, angles 79 to 100°]", "In": "3 F (1 at 2.33 and 2 at 2.82 Å) [InF₃, with angles of 63 and 68°; 2 more F at 2.96 Å]", "Cr": "6 F (2 at 1.96, 2 at 2.00 and 2 at 2.55 Å) [CrF₆ octahedron, uneven bonds, angles 81 to 99°]", "F1": "1 Ca at 2.26 Å, 1 In at 2.33 Å and 1 Cr at 2.55 Å", "F2": "1 Cr at 2.00 Å, 1 Ca at 2.30 Å and 2 In at 2.82 Å", "F3": "1 Cr at 1.96 Å and 1 Ca at 2.21 Å"}, "shortest_distances_of_other_pairs_Å": {"Ca–In": 3.59, "In–Cr": 3.63, "In–In": 3.97}, "lowest_mixture_of_other_formulas": [{"formula": "CrF3", "space_group": "R-3c", "share_of_atoms": 0.4, "formation_energy_eV_per_atom": -3.044, "structure_is_from": "the Materials Project"}, {"formula": "CaF2", "space_group": "Fm-3m", "share_of_atoms": 0.3, "formation_energy_eV_per_atom": -4.259, "structure_is_from": "the Materials Project"}, {"formula": "InF2", "space_group": "C2/c", "share_of_atoms": 0.15, "formation_energy_eV_per_atom": -2.512, "structure_is_from": "Alexandria"}, {"formula": "In", "share_of_atoms": 0.15}], "energy_above_that_mixture_meV_per_atom": 123}, "structure": {"origin_choice": 2, "cell": {"a": 5.843, "b": 9.351, "c": 6.121}, "sites": [["Ca", "2a", 0.25, 0.25, 0.2471], ["In", "4e", 0.25, 0.0211, 0.7175], ["Cr", "2b", 0.25, 0.75, 0.2397], ["F", "4e", 0.25, 0.0153, 0.3362], ["F", "4f", 0.5007, 0.25, 0.5365], ["F", "4f", 0.5104, 0.25, 0.9848]], "relaxed_in": "r²SCAN+U (U = 1 eV on Cr)", "before_relaxation": {"source": "a calculated one from the Alexandria database", "space_group": "Pmmn", "origin_choice": 2, "cell": {"a": 6.041, "b": 9.365, "c": 6.139}, "sites": [["Ca", "2a", 0.25, 0.25, 0.2422], ["In", "4e", 0.25, 0.0085, 0.7136], ["Cr", "2b", 0.25, 0.75, 0.2463], ["F", "4e", 0.25, 0.0111, 0.3151], ["F", "4f", 0.5086, 0.25, 0.5188], ["F", "4f", 0.5118, 0.25, 0.9846]]}}, "notes_on_the_results": {"notes": ["The lowest orders that were compared lie within 1 meV per magnetic atom of each other, so in this method the crystal would order only below about 10 K, if at all, unless other pairs of spins couple more strongly.", "Through its 6 F, Ca shares faces with 2 In, and corners with 6 Cr. Through its 3 F, In shares a face with 1 Ca, an edge with 1 In, and corners with 3 Cr. Through its 6 F, Cr shares corners with 6 Ca and 6 In.", "Occupations of the d shells' natural orbitals, out of 1 for each spin, with U = 1 eV on Cr: Cr, majority 0.99 × 2, 0.98, 0.94, 0.18 and minority 0.13, 0.06, 0.05, 0.04 × 2.", "The electrons with a U may settle in several states, and this is the lowest that a search found in this cell."]}, "run_times": {"relaxation_and_ground_state": ["The learned potential PET-OMat, first guess at the structure, which DFT may not use (20 atoms): 11 s on 4 vCPUs (AMD EPYC).", "r²SCAN+U single point, 9 runs (spin-polarised): from 19 s (20 atoms, 36 k-points) to 28 s (40 atoms, 8 k-points, light settings) on 4 vCPUs (AMD EPYC), summing to 3.7 min.", "r²SCAN+U single point, 6 runs (40 atoms, spin-polarised, light settings): from 13 s to 17 s (both of those: 16 k-points) on 16 vCPUs (AMD EPYC), summing to 87 s.", "r²SCAN+U search for the lowest filling of the orbitals, 2 runs (spin-polarised, light settings): 16 s (20 atoms, 8 k-points) and 26 s (40 atoms, 4 k-points) on 4 vCPUs (AMD EPYC).", "r²SCAN+U relaxation, 4 runs (spin-polarised): from 11 s (20 atoms, 120 k-points, 2 steps) to 40 s (40 atoms, 60 k-points, 2 steps) on 16 vCPUs (AMD EPYC), summing to 95 s.", "r²SCAN+U single point with band energies, 2 runs (40 atoms, 60 k-points, spin-polarised): 57 s (bands at 20 k-points) and 79 s (bands at 54 k-points) on 16 vCPUs (AMD EPYC).", "Together these used 1.7 vCPU-hours."]}}